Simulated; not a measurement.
{"formula": "WO3", "space_group": "P2_1/c", "property": "band gap under pressure", "method": {"name": "r²SCAN, from cells of slightly less and more volume with the shape and atoms relaxed, at 0 K", "program": "dft", "known_error": "In our tests of r²SCAN on nine mostly stiff crystals without moments, the gap's dE/d ln V was on average 1.0 eV from the measured one and its dE/dP 7 meV per GPa, though a soft crystal's error per GPa can be many times that."}, "notes": ["The slopes leave out spin–orbit coupling, which can change them.", "The remaining notes are on the crystal's structure and ground state.", "The gap in r²SCAN is typically 20 to 30% too narrow, by our tests."], "values": {"gap_slope_with_pressure_meV_per_GPa": 74.4, "gap_slope_with_log_volume_eV": -2.95, "least_direct_gap_slope_with_log_volume_eV": -2.92, "hydrostatic_bulk_modulus_GPa": 39.6}, "structure": {"cell": {"a": 5.285, "b": 5.193, "c": 7.741, "beta": 91.37}, "sites": [["W", "4e", 0.2458, 0.2351, 0.2139], ["O", "4e", 0.0394, 0.5371, 0.2827], ["O", "4e", 0.2482, 0.1848, 0.4941], ["O", "4e", 0.4688, 0.5314, 0.7173]], "relaxed_in": "r²SCAN", "starting_structure": "a calculated one from the Materials Project"}, "ground_state": {"method": "r²SCAN", "program": "dft", "energy_above_hull_meV_per_atom": 0, "band_gap_eV": 2.22, "band_gap_with_spin_orbit_eV": 2.2, "magnetic_order": "none"}, "notes_on_the_results": {"notes": ["With 2% less and more volume (steps of 0.02 in ln V), and the shape and atoms relaxed, the pressure changes by +0.80 and −0.78 GPa, which is a bulk modulus of 39.6 GPa. Each 1% of volume changes a by 0.17%, b by 0.48% and c by 0.34%, and the angles too.", "The r²SCAN gap changes by +60 meV when squeezed and by −58 meV when stretched, so dE/d ln V is −2.95 eV and dE/dP is 74.4 meV per GPa.", "The least direct gap changes by +60 meV when squeezed and by −57 meV when stretched, so its dE/d ln V is −2.92 eV and its dE/dP is 73.8 meV per GPa."]}, "run_times": {"this_property": ["r²SCAN relaxation in a fixed cell, 9 runs (16 atoms, 200 k-points): from 13 s (1 step) to 74 s (9 steps) on 16 vCPUs, summing to 7.0 min.", "r²SCAN single point with band energies, 3 runs (16 atoms): from 6 s (48 k-points, bands at 68 k-points) to 7 s (36 k-points, bands at 66 k-points) on 16 vCPUs, summing to 20 s.", "Together these used 2.0 vCPU-hours."]}}